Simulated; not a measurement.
{"formula": "Hg3ReF6", "space_group": "C2/m", "property": "relaxed structure and formation energy", "method": {"name": "r²SCAN+rVV10", "program": "dft", "known_error": "On layered crystals in our tests, it missed measured formation enthalpies by 0.08 eV per atom and volumes by 1.9% on average; but in 131 F-rich crystals, r²SCAN+rVV10, mostly without a U, made every volume smaller than the measured one, by 6% on average. Its competing phases and elements may have used any of our builds. Put on one zero, their energies agreed within 0.13 meV per atom in nine of ten, but about one magnetic run in fifty ended in another state."}, "notes": ["A learned potential took the relaxation's first steps, and DFT finished it. No distortion of lower symmetry was looked for, except any that an order of spins or orbitals brings, so the crystal may be unstable against one.", "The hull is built from a list of measured and predicted phases of these elements, in the same method. Most of those were relaxed by a learned potential and then loosely by DFT, which in a few left the potential's cell as it was.", "In our tests the cohesive energies of 22 transition metals missed by 0.4 eV per atom on average, and a compound carries its elements' errors in proportion.", "The states at the Fermi level are averaged over about 0.1 eV.", "A label such as Hg1 counts that element's sites, in the structure's order.", "The formation energy is relative to solid Hg, hcp Re and F₂ molecules.", "Our list of phases has no other structure of this formula, so none was compared.", "Without a U, r²SCAN+rVV10 can turn an insulating oxide or halide with moments into a metal.", "The calculation leaves out spin–orbit coupling, which is strong on Re, and can change or remove the moments, and with them the order and any gap.", "r²SCAN+rVV10 can give a metal moments that are too large, or that the real one lacks, and can choose the wrong order."], "caution": "Some of these results are doubtful; see the notes after them.", "values": {"formation_energy_eV_per_atom": -1.73, "energy_above_hull_meV_per_atom": 0, "cohesive_energy_eV_per_atom": 3.28, "band_gap_eV": 0.0, "states_at_fermi_level_per_eV_per_atom": 0.22, "unenhanced_sommerfeld_coefficient_mJ_per_K2_per_mol_of_atoms": 0.52, "density_g_per_cm3": 9.18, "volume_Å3_per_atom": 16.31, "magnetic_order": "ferromagnetic", "kind_of_order_is_decided_in_this_method": false, "net_moment_μB_per_formula_unit": 1.95, "dimensions_of_bonding": 2, "is_polar": false, "nearest_neighbours_Å": {"Re–F": 1.88, "Hg–Hg": 2.9}, "neighbours": {"Hg1": "6 Hg (2 at 2.91 and 4 at 2.92 Å)", "Hg2": "6 Hg at 2.90 to 2.95 Å", "Re": "6 F (4 at 1.88 and 2 at 1.93 Å) [ReF₆ octahedron, angles 87 to 93°]", "F1": "1 Re at 1.93 Å", "F2": "1 Re at 1.88 Å"}, "lowest_mixture_of_other_formulas": [{"formula": "Hg2ReF6", "space_group": "C2/m", "share_of_atoms": 0.9, "formation_energy_eV_per_atom": -1.911, "structure_is_from": "our own calculations"}, {"formula": "Hg", "share_of_atoms": 0.1}], "energy_above_that_mixture_meV_per_atom": -10}, "structure": {"cell": {"a": 5.044, "b": 8.775, "c": 7.543, "beta": 102.28}, "sites": [["Hg", "2a", 0, 0, 0], ["Hg", "4g", 0, 0.3319, 0], ["Re", "2d", 0, 0.5, 0.5], ["F", "4i", 0.2604, 0, 0.6679], ["F", "8j", 0.2007, 0.3502, 0.6487]], "relaxed_in": "r²SCAN+rVV10", "before_relaxation": {"source": "a calculated one, made by putting other elements into a structure from the Materials Project or the Crystallography Open Database and relaxing it with the learned potential PET-OMat", "space_group": "P-31m", "cell": {"a": 5.372, "c": 7.821}, "sites": [["Hg", "1a", 0, 0, 0], ["Hg", "2c", "1/3", "2/3", 0], ["Re", "1b", 0, 0, 0.5], ["F", "6k", 0.2842, 0, 0.3539]]}}, "notes_on_the_results": {"notes": ["The crystal's relaxation began in space group P-31m with 10 atoms in the primitive cell, and didn't keep that symmetry.", "The strongest bonds, judged by their lengths, form layers and separate ReF₆ groups, and the shortest contact between those is Hg–F at 2.94 Å.", "The magnetic order is undecided, since the lowest states are too close to rank with confidence.", "Its electrons could fill whole bands, but these overlap the next by at least 1.48 eV.", "A further run with spin–orbit coupling isn't counted, since we couldn't show that it has the same state of the electrons.", "The bands are those of the cell of 20 atoms that gives the energy. It is made of copies or near copies of a smaller one, of 10 atoms, but a fresh run in that ended 1.6 meV per atom higher, with no gap on its own k-mesh. Such a difference can come from another state of the electrons, from a slight distortion that is lost, or from the k-mesh.", "A further start on the same structure and k-points, with the DFT code's light search for a lower state, ended at the same energy, as far as two builds can be compared. That search tries few states, and is no full test of this one's stability, so there may be a lower one, with other bands."]}, "run_times": {"relaxation_and_ground_state": ["r²SCAN+rVV10 single point, 8 runs (10 atoms): from 12 s (245 k-points, light settings) to 14 s (192 k-points, spin-polarised, light settings) on 4 vCPUs (Intel Xeon), summing to 1.8 min.", "r²SCAN+rVV10 single point, 10 runs (spin-polarised): from 7 s (10 atoms, 144 k-points, light settings) to 35 s (10 atoms, 540 k-points) on 16 vCPUs (Intel Xeon), summing to 2.5 min.", "r²SCAN+rVV10 relaxation, 11 runs (spin-polarised): from 12 s (10 atoms, 320 k-points, 2 steps) to 5.2 min (20 atoms, 350 k-points, 30 steps) on 16 vCPUs, summing to 16 min.", "r²SCAN+rVV10 single point with band energies (20 atoms, 350 k-points, bands at 234 k-points, spin-polarised): 1.9 min on 16 vCPUs (Intel Xeon).", "r²SCAN+rVV10 single point with density of states (10 atoms, 147 k-points, 1,176-point k-mesh for the density of states, spin-polarised): 16 s on 16 vCPUs (Intel Xeon).", "r²SCAN+rVV10+SOC single point with density of states (10 atoms, 147 k-points, 1,176-point k-mesh for the density of states): 74 s on 16 vCPUs (Intel Xeon).", "r²SCAN+rVV10 single point with a light search for a lower state (20 atoms, 350 k-points, spin-polarised): 4.4 min on 16 vCPUs (Intel Xeon).", "Together these used 7.1 vCPU-hours."]}}